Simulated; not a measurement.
{"material": "Al₀.₅Ga₀.₅N/In₀.₀₆₂₅Al₀.₃₇₅Ga₀.₅₆₂₅N on GaN(0001)", "family": "junctions of wurtzite nitrides and oxides", "design": {"substrate": "GaN", "face": "0001", "first": "Al0.5Ga0.5N", "second": "In0.0625Al0.375Ga0.5625N"}, "junction": "Al₀.₅Ga₀.₅N/In₀.₀₆₂₅Al₀.₃₇₅Ga₀.₅₆₂₅N on GaN(0001)", "substrate": "GaN", "face": "0001", "method": "VASP. Each layer is strained to the substrate's lattice and relaxed in r²SCAN+rVV10. Its band edges are HSE06's, plus the shift that spin–orbit coupling gives the valence edge in r²SCAN. A superlattice of the two, relaxed in r²SCAN, lines them up. An alloy's conduction edge is the centre of its lowest unfolded valley.", "check_against_measurements": {"summary": "Against ten measured wurtzite junctions, all with GaN or ZnO as one side, changes in the barrier for holes were worse than predicting none. That comes from ScAlN on GaN, which missed a second-hand value (Jin et al., 2020, as quoted by Lonergan et al., 2026) by 0.79 eV. Our DFT code gives the same barrier within 0.01, and the cause is unchecked. Scandium was left out of these rules after that was seen. The other nine missed by 0.07 on average, where their measured barriers average only 0.11 and none is over 0.25, so they miss the bar too. Of four barriers for electrons, two came out at about half the measured value, and one at over twice it. Larger barriers are unchecked, and the gaps weren't scored.", "properties": {"barrier for electrons": {"bar": "missed, with only four measured junctions against the six needed, which were 0.18 eV off on barriers that average 0.33", "least_change_taken_as_resolved": "0.35 eV"}, "barrier for holes": {"bar": "missed, with an error in a change of 0.25 eV, or 0.09 without one junction with scandium, where predicting no change has 0.17 and the bar is half of that", "least_change_taken_as_resolved": "0.35 eV"}}, "failed": {"barrier for holes, counting one junction with scandium, which was then left out of the family": "an error in a change of 0.25 eV, against a bar of 0.09 and 0.17 for predicting no change"}}, "limits": "The atoms are at rest and the interfaces abrupt. Each layer is taken as coherent and uniform, whether or not it could be grown so. This method's gaps are mostly too small, by up to about 0.3 eV in cubic III–V compounds, 0.5 in cubic II–VI ones and 0.9 in ZnO, so it can close a narrow gap that is really open. On this polar face the layers' polarisation gives them fields. The barriers are the steps at the interfaces, without those. An alloy's small cell can split its top valence bands without any strain, which lifts its valence edge. The small cell also mixes the valleys, so the conduction edge can lie 0.3 eV above the cell's lowest level, and is then uncertain by about 0.1. The line-up is the mean over two cuts of the alloy's cell, of which the first is shown.", "definition": "A barrier is the step in energy that a carrier meets in passing from the first layer into the second, as the mean of the superlattice's two interfaces. For electrons it is the second layer's conduction edge less the first's, and for holes the first layer's valence edge less the second's.", "barriers_eV": {"HSE06": {"electrons": -0.326, "holes": -0.129}, "HSE06 with spin–orbit coupling": {"electrons": -0.326, "holes": -0.13}}, "alignment_as_calculated": "of type I, with both carriers in the second layer, though its smaller barrier is near enough to zero for the method's error to change the type", "fields_along_0001_in_the_superlattices_layers_MV_per_cm": [0.9, -1.7], "first_layer": {"material": "Al0.5Ga0.5N", "cell": "one special quasirandom structure of 32 atoms", "unstrained_a_by_Vegards_law_A": 3.142, "mean_strain_in_plane_percent": 1.27, "strain_along_growth_axis_percent": -0.5, "mean_tensile_stress_in_plane_GPa": 6.0, "mean_bond_lengths_A": {"Al–N": 1.906, "Ga–N": 1.957}, "band_gap_eV": {"HSE06": 4.12, "HSE06 with spin–orbit coupling": 4.121}, "HSE06_valleys_above_conduction_edge_eV": {"Γ": [0.0], "U": [1.61, 1.62, 1.62], "K": [2.23], "M": [2.25, 2.27, 2.3]}, "r2SCAN_splitting_of_top_two_valence_bands_by_strain_and_the_cells_low_symmetry_eV": 0.084, "structure_before_relaxing": {"cell_A": [[6.364, 0.0, 0.0], [-3.182, 5.511, 0.0], [0.0, 0.0, 10.075]], "symbols": ["Al", "N", "Al", "N", "Ga", "N", "Ga", "N", "Al", "N", "Al", "N", "Ga", "N", "Ga", "N", "Al", "N", "Ga", "N", "Al", "N", "Ga", "N", "Ga", "N", "Al", "N", "Ga", "N", "Al", "N"], "positions_A": [[0.0, 1.837, 1.259], [0.0, 1.837, 3.149], [1.591, 0.919, 3.778], [1.591, 0.919, 0.63], [0.0, 1.837, 6.297], [0.0, 1.837, 8.186], [1.591, 0.919, 8.816], [1.591, 0.919, 5.667], [-1.591, 4.593, 1.259], [-1.591, 4.593, 3.149], [0.0, 3.674, 3.778], [0.0, 3.674, 0.63], [-1.591, 4.593, 6.297], [-1.591, 4.593, 8.186], [0.0, 3.674, 8.816], [0.0, 3.674, 5.667], [3.182, 1.837, 1.259], [3.182, 1.837, 3.149], [4.773, 0.919, 3.778], [4.773, 0.919, 0.63], [3.182, 1.837, 6.297], [3.182, 1.837, 8.186], [4.773, 0.919, 8.816], [4.773, 0.919, 5.667], [1.591, 4.593, 1.259], [1.591, 4.593, 3.149], [3.182, 3.674, 3.778], [3.182, 3.674, 0.63], [1.591, 4.593, 6.297], [1.591, 4.593, 8.186], [3.182, 3.674, 8.816], [3.182, 3.674, 5.667]]}, "structure_after_relaxing": {"cell_A": [[6.364, 0.0, 0.0], [-3.182, 5.511, 0.0], [0.0, 0.0, 10.101]], "symbols": ["Al", "N", "Al", "N", "Ga", "N", "Ga", "N", "Al", "N", "Al", "N", "Ga", "N", "Ga", "N", "Al", "N", "Ga", "N", "Al", "N", "Ga", "N", "Ga", "N", "Al", "N", "Ga", "N", "Al", "N"], "positions_A": [[0.003, 1.836, 1.266], [0.034, 1.854, 3.161], [1.595, 0.919, 3.743], [1.593, 0.917, 0.713], [0.009, 1.838, 6.275], [0.005, 1.837, 8.224], [1.597, 0.92, 8.846], [1.63, 0.937, 5.647], [-1.597, 4.591, 1.264], [-1.597, 4.592, 3.171], [-0.006, 3.673, 3.743], [-0.037, 3.654, 0.701], [-1.593, 4.594, 6.276], [-1.627, 4.577, 8.237], [-0.005, 3.676, 8.846], [-0.002, 3.676, 5.636], [3.18, 1.844, 1.257], [3.146, 1.862, 3.148], [4.768, 0.926, 3.761], [4.771, 0.96, 0.695], [3.174, 1.842, 6.285], [3.175, 1.879, 8.19], [4.765, 0.925, 8.831], [4.736, 0.938, 5.715], [1.6, 4.587, 1.256], [1.596, 4.553, 3.208], [3.188, 3.669, 3.759], [3.223, 3.651, 0.635], [1.595, 4.584, 6.285], [1.625, 4.571, 8.251], [3.185, 3.668, 8.833], [3.185, 3.631, 5.653]]}}, "second_layer": {"material": "In0.0625Al0.375Ga0.5625N", "cell": "one special quasirandom structure of 32 atoms", "unstrained_a_by_Vegards_law_A": 3.174, "mean_strain_in_plane_percent": 0.25, "strain_along_growth_axis_percent": 0.04, "mean_tensile_stress_in_plane_GPa": 1.2, "mean_bond_lengths_A": {"Al–N": 1.903, "Ga–N": 1.952, "In–N": 2.093}, "band_gap_eV": {"HSE06": 3.665, "HSE06 with spin–orbit coupling": 3.664}, "HSE06_valleys_above_conduction_edge_eV": {"Γ": [0.0], "U": [1.84, 1.86, 1.84], "K": [2.49], "M": [2.62, 2.73, 2.62]}, "r2SCAN_splitting_of_top_two_valence_bands_by_strain_and_the_cells_low_symmetry_eV": 0.058, "structure_before_relaxing": {"cell_A": [[6.364, 0.0, 0.0], [-3.182, 5.511, 0.0], [0.0, 0.0, 10.254]], "symbols": ["Al", "N", "Ga", "N", "Ga", "N", "Al", "N", "Ga", "N", "Al", "N", "Ga", "N", "Ga", "N", "Al", "N", "Ga", "N", "Ga", "N", "Al", "N", "Ga", "N", "Al", "N", "Ga", "N", "In", "N"], "positions_A": [[0.0, 1.837, 1.282], [0.0, 1.837, 3.205], [1.591, 0.919, 3.845], [1.591, 0.919, 0.641], [0.0, 1.837, 6.409], [0.0, 1.837, 8.332], [1.591, 0.919, 8.973], [1.591, 0.919, 5.768], [-1.591, 4.593, 1.282], [-1.591, 4.593, 3.205], [0.0, 3.674, 3.845], [0.0, 3.674, 0.641], [-1.591, 4.593, 6.409], [-1.591, 4.593, 8.332], [0.0, 3.674, 8.973], [0.0, 3.674, 5.768], [3.182, 1.837, 1.282], [3.182, 1.837, 3.205], [4.773, 0.919, 3.845], [4.773, 0.919, 0.641], [3.182, 1.837, 6.409], [3.182, 1.837, 8.332], [4.773, 0.919, 8.973], [4.773, 0.919, 5.768], [1.591, 4.593, 1.282], [1.591, 4.593, 3.205], [3.182, 3.674, 3.845], [3.182, 3.674, 0.641], [1.591, 4.593, 6.409], [1.591, 4.593, 8.332], [3.182, 3.674, 8.973], [3.182, 3.674, 5.768]]}, "structure_after_relaxing": {"cell_A": [[6.364, 0.0, 0.0], [-3.182, 5.511, 0.0], [0.0, 0.0, 10.274]], "symbols": ["Al", "N", "Ga", "N", "Ga", "N", "Al", "N", "Ga", "N", "Al", "N", "Ga", "N", "Ga", "N", "Al", "N", "Ga", "N", "Ga", "N", "Al", "N", "Ga", "N", "Al", "N", "Ga", "N", "In", "N"], "positions_A": [[-0.0, 1.833, 1.249], [-0.0, 1.875, 3.152], [1.583, 0.929, 3.827], [1.596, 0.956, 0.64], [0.0, 1.836, 6.43], [-0.0, 1.796, 8.406], [1.604, 0.918, 8.987], [1.581, 0.928, 5.766], [-1.575, 4.607, 1.328], [-1.583, 4.557, 3.281], [-0.0, 3.658, 3.831], [-0.0, 3.643, 0.67], [-1.576, 4.596, 6.367], [-1.496, 4.692, 8.31], [-0.0, 3.686, 8.982], [0.0, 3.651, 5.724], [3.182, 1.819, 1.302], [3.182, 1.86, 3.194], [4.781, 0.929, 3.827], [4.768, 0.956, 0.64], [3.182, 1.819, 6.398], [3.182, 1.694, 8.345], [4.76, 0.918, 8.987], [4.783, 0.928, 5.766], [1.575, 4.607, 1.328], [1.583, 4.557, 3.281], [3.182, 3.662, 3.826], [3.182, 3.64, 0.839], [1.576, 4.596, 6.367], [1.496, 4.692, 8.31], [3.182, 3.679, 9.0], [3.182, 3.664, 5.743]]}}, "superlattice_before_relaxing": {"cell_A": [[6.364, 0.0, 0.0], [-3.182, 5.511, 0.0], [0.0, 0.0, 30.562]], "symbols": ["Al", "N", "Al", "N", "Ga", "N", "Ga", "N", "Al", "N", "Al", "N", "Ga", "N", "Ga", "N", "Al", "N", "Ga", "N", "Al", "N", "Ga", "N", "Ga", "N", "Al", "N", "Ga", "N", "Al", "N", "Al", "N", "Al", "N", "Al", "N", "Al", "N", "Al", "N", "Ga", "N", "Ga", "N", "Al", "N", "Al", "N", "Ga", "N", "Ga", "N", "Al", "N", "Ga", "N", "Al", "N", "Ga", "N", "Ga", "N", "Al", "N", "Ga", "N", "Ga", "N", "Al", "N", "Ga", "N", "Al", "N", "Ga", "N", "In", "N", "Al", "N", "Ga", "N", "Ga", "N", "Al", "N", "Al", "N", "Ga", "N", "Ga", "N", "Al", "N"], "positions_A": [[0.003, 1.836, 1.266], [0.034, 1.854, 3.161], [1.595, 0.919, 3.743], [1.593, 0.917, 0.713], [0.009, 1.838, 6.275], [0.005, 1.837, 8.224], [1.597, 0.92, 8.846], [1.63, 0.937, 5.647], [-1.597, 4.591, 1.264], [-1.597, 4.592, 3.171], [-0.006, 3.673, 3.743], [-0.037, 3.654, 0.701], [-1.593, 4.594, 6.276], [-1.627, 4.577, 8.237], [-0.005, 3.676, 8.846], [-0.002, 3.676, 5.636], [3.18, 1.844, 1.257], [3.146, 1.862, 3.148], [4.768, 0.926, 3.761], [4.771, 0.96, 0.695], [3.174, 1.842, 6.285], [3.175, 1.879, 8.19], [4.765, 0.925, 8.831], [4.736, 0.938, 5.715], [1.6, 4.587, 1.256], [1.596, 4.553, 3.208], [3.188, 3.669, 3.759], [3.223, 3.651, 0.635], [1.595, 4.584, 6.285], [1.625, 4.571, 8.251], [3.185, 3.668, 8.833], [3.185, 3.631, 5.653], [0.003, 1.836, 11.366], [0.034, 1.854, 13.262], [1.595, 0.919, 13.844], [1.593, 0.917, 10.814], [-1.597, 4.591, 11.365], [-1.597, 4.592, 13.272], [-0.006, 3.673, 13.844], [-0.037, 3.654, 10.802], [3.18, 1.844, 11.358], [3.146, 1.862, 13.249], [4.768, 0.926, 13.862], [4.771, 0.96, 10.796], [1.6, 4.587, 11.357], [1.596, 4.553, 13.309], [3.188, 3.669, 13.86], [3.223, 3.651, 10.735], [-0.0, 1.833, 16.401], [-0.0, 1.875, 18.303], [1.583, 0.929, 18.978], [1.596, 0.956, 15.792], [0.0, 1.836, 21.581], [0.0, 1.796, 23.557], [1.604, 0.918, 24.139], [1.581, 0.928, 20.917], [-1.575, 4.607, 16.479], [-1.583, 4.557, 18.432], [0.0, 3.658, 18.982], [0.0, 3.643, 15.821], [-1.576, 4.596, 21.518], [-1.496, 4.692, 23.462], [-0.0, 3.686, 24.133], [0.0, 3.651, 20.875], [3.182, 1.819, 16.454], [3.182, 1.86, 18.346], [4.781, 0.929, 18.978], [4.768, 0.956, 15.792], [3.182, 1.819, 21.55], [3.182, 1.694, 23.496], [4.76, 0.918, 24.139], [4.783, 0.928, 20.917], [1.575, 4.607, 16.479], [1.583, 4.557, 18.432], [3.182, 3.662, 18.977], [3.182, 3.64, 15.99], [1.576, 4.596, 21.518], [1.496, 4.692, 23.462], [3.182, 3.679, 24.151], [3.182, 3.664, 20.895], [-0.0, 1.833, 26.674], [-0.0, 1.875, 28.577], [1.583, 0.929, 29.252], [1.596, 0.956, 26.065], [-1.575, 4.607, 26.753], [-1.583, 4.557, 28.706], [0.0, 3.658, 29.256], [0.0, 3.643, 26.095], [3.182, 1.819, 26.727], [3.182, 1.86, 28.619], [4.781, 0.929, 29.252], [4.768, 0.956, 26.065], [1.575, 4.607, 26.753], [1.583, 4.557, 28.706], [3.182, 3.662, 29.251], [3.182, 3.64, 26.264]]}, "superlattice_after_relaxing": {"cell_A": [[6.364, 0.0, 0.0], [-3.182, 5.511, 0.0], [0.0, 0.0, 30.562]], "symbols": ["Al", "N", "Al", "N", "Ga", "N", "Ga", "N", "Al", "N", "Al", "N", "Ga", "N", "Ga", "N", "Al", "N", "Ga", "N", "Al", "N", "Ga", "N", "Ga", "N", "Al", "N", "Ga", "N", "Al", "N", "Al", "N", "Al", "N", "Al", "N", "Al", "N", "Al", "N", "Ga", "N", "Ga", "N", "Al", "N", "Al", "N", "Ga", "N", "Ga", "N", "Al", "N", "Ga", "N", "Al", "N", "Ga", "N", "Ga", "N", "Al", "N", "Ga", "N", "Ga", "N", "Al", "N", "Ga", "N", "Al", "N", "Ga", "N", "In", "N", "Al", "N", "Ga", "N", "Ga", "N", "Al", "N", "Al", "N", "Ga", "N", "Ga", "N", "Al", "N"], "positions_A": [[0.004, 1.839, 1.255], [0.035, 1.856, 3.15], [1.595, 0.915, 3.734], [1.588, 0.917, 0.693], [0.009, 1.835, 6.28], [0.004, 1.836, 8.234], [1.598, 0.919, 8.861], [1.63, 0.934, 5.643], [-1.593, 4.581, 1.232], [-1.593, 4.587, 3.148], [-0.006, 3.672, 3.741], [-0.038, 3.641, 0.624], [-1.594, 4.592, 6.282], [-1.628, 4.575, 8.247], [-0.005, 3.674, 8.862], [-0.002, 3.674, 5.636], [3.178, 1.842, 1.238], [3.146, 1.859, 3.132], [4.767, 0.922, 3.752], [4.777, 0.96, 0.682], [3.175, 1.84, 6.287], [3.176, 1.879, 8.197], [4.764, 0.925, 8.849], [4.737, 0.936, 5.711], [1.595, 4.578, 1.228], [1.593, 4.548, 3.188], [3.188, 3.666, 3.747], [3.221, 3.645, 0.607], [1.596, 4.582, 6.292], [1.626, 4.569, 8.263], [3.186, 3.666, 8.852], [3.185, 3.629, 5.647], [0.003, 1.835, 11.396], [0.035, 1.854, 13.291], [1.591, 0.92, 13.892], [1.593, 0.916, 10.834], [-1.597, 4.591, 11.395], [-1.596, 4.594, 13.307], [-0.007, 3.67, 13.888], [-0.038, 3.654, 10.823], [3.179, 1.842, 11.39], [3.145, 1.859, 13.287], [4.771, 0.926, 13.909], [4.771, 0.96, 10.819], [1.598, 4.587, 11.389], [1.593, 4.554, 13.345], [3.188, 3.67, 13.896], [3.222, 3.649, 10.76], [0.006, 1.842, 16.409], [0.004, 1.884, 18.304], [1.587, 0.929, 18.948], [1.592, 0.955, 15.805], [-0.001, 1.839, 21.56], [-0.0, 1.799, 23.551], [1.603, 0.923, 24.136], [1.584, 0.929, 20.9], [-1.592, 4.588, 16.422], [-1.593, 4.552, 18.393], [-0.0, 3.666, 18.959], [-0.004, 3.635, 15.782], [-1.575, 4.601, 21.514], [-1.497, 4.695, 23.465], [0.001, 3.688, 24.133], [-0.0, 3.661, 20.861], [3.175, 1.842, 16.419], [3.178, 1.885, 18.318], [4.777, 0.931, 18.938], [4.771, 0.957, 15.869], [3.183, 1.821, 21.536], [3.183, 1.697, 23.493], [4.761, 0.922, 24.138], [4.78, 0.93, 20.894], [1.591, 4.579, 16.426], [1.592, 4.549, 18.395], [3.182, 3.67, 18.974], [3.185, 3.633, 15.788], [1.575, 4.603, 21.512], [1.497, 4.696, 23.463], [3.181, 3.68, 24.157], [3.183, 3.67, 20.891], [0.001, 1.836, 26.691], [0.002, 1.875, 28.607], [1.587, 0.924, 29.288], [1.596, 0.961, 26.073], [-1.574, 4.612, 26.758], [-1.581, 4.56, 28.717], [-0.004, 3.662, 29.283], [0.001, 3.645, 26.105], [3.181, 1.82, 26.74], [3.181, 1.857, 28.638], [4.778, 0.929, 29.284], [4.769, 0.96, 26.077], [1.575, 4.61, 26.766], [1.582, 4.559, 28.73], [3.187, 3.663, 29.259], [3.182, 3.642, 26.278]]}, "run_times": ["r²SCAN+rVV10 relaxation of a strained layer in VASP, 2 runs (32 atoms): 1,066 to 1,197 s each on 16 vCPUs (AMD EPYC, Intel Xeon).", "r²SCAN and HSE06 levels of a strained layer in VASP, 2 runs (32 atoms): 1,579 to 1,725 s each on 16 vCPUs (AMD EPYC, Intel Xeon).", "r²SCAN levels of a strained layer, without and with spin–orbit coupling, in VASP, 2 runs (32 atoms): 636 to 943 s each on 16 vCPUs (AMD EPYC, Intel Xeon).", "r²SCAN relaxation of the superlattice in VASP, 2 runs (96 atoms): 1,611 to 2,201 s each on 60 vCPUs (AMD EPYC)."]}